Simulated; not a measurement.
{"formula": "Ca2HfSnN4", "space_group": "P2/m", "property": "phonon spectrum", "method": {"name": "harmonic phonons by finite displacements in r²SCAN", "program": "The DFT code for the forces and phonopy 4.13 for the interpolation, with our own scripts for the force constants and sums", "known_error": "In our tests of r²SCAN on insulators without moments, the highest optical frequency at Γ, without any longitudinal shift, was typically 1.3% from the measured one (91 crystals) and the entropy at 298 K 1.2% (62), with nine in ten within about 6 and 4%, but one soft polar mode was 30% too low."}, "notes": ["The force constants are from frozen waves at 10 distinct wavevectors, on a superlattice that is at least 13 Å across.", "The LO–TO splitting is from Born charges and ε∞ found by perturbation theory with r²SCAN.", "The sums over the modes are given whether or not the crystal survives to each temperature, and leave out anharmonicity and thermal expansion.", "An instability between the calculated wavevectors could be missed, as could a weak one to a uniform strain.", "The Debye temperature is that of a Debye spectrum with the same mean frequency, and can lie far from the usual one, which rests on the sound waves.", "The dispersion's lines are in the reciprocal axes of the conventional cell, and run from Γ up to the wave that doubles the primitive cell. A point with * is interpolated, which is least sure for the lowest branches, and can make a real mode imaginary. At ζ = 0 the longitudinal modes have their shift for that direction.", "Wavevectors q are in the reciprocal axes of the conventional cell.", "The values leave out spin–orbit coupling.", "The remaining notes are on the crystal's structure and ground state.", "The gap in r²SCAN is typically 20 to 30% too narrow, by our tests."], "values": {"has_imaginary_modes": false, "highest_frequency_cm-1": 640, "optical_frequencies_at_gamma_cm-1": [82, 103, 123, 156, 182, 199, 253, 278, 293, 295, 343, 371, 381, 399, 410, 411, 444, 444, 500, 570, 632], "frequencies_at_zone_boundary_cm-1": {"q = (1/2, 0, 0)": [61, 80, 106, 114, 149, 169, 176, 181, 233, 250, 277, 282, 295, 349, 358, 389, 408, 436, 449, 500, 519, 550, 598, 640], "q = (0, 0, 1/2)": [62, 67, 112, 123, 148, 152, 154, 198, 217, 234, 290, 294, 300, 324, 376, 390, 417, 437, 449, 451, 512, 564, 605, 636], "q = (1/2, 0, 1/2)": [67, 108, 119, 126, 130, 154, 162, 180, 232, 260, 274, 289, 296, 329, 372, 394, 405, 439, 442, 452, 536, 559, 589, 626], "q = (1/2, 1/2, 1/2)": [91, 98, 103, 146, 183, 186, 196, 213, 260, 262, 335, 343, 346, 361, 387, 395, 426, 431, 433, 440, 521, 523, 563, 638], "q = (0, 1/2, 0)": [98, 117, 135, 153, 189, 218, 224, 226, 247, 254, 297, 298, 367, 390, 398, 400, 437, 481, 489, 491, 503, 509, 544, 627], "q = (1/2, 1/2, 0)": [99, 107, 124, 155, 186, 197, 230, 236, 237, 243, 318, 322, 358, 364, 395, 434, 436, 449, 449, 468, 526, 530, 540, 618], "q = (0, 1/2, 1/2)": [103, 112, 130, 161, 163, 187, 220, 250, 258, 268, 302, 305, 351, 356, 392, 393, 442, 443, 477, 506, 523, 534, 543, 611]}, "dispersion_cm-1": {"(ζ, 0, 0)": {"ζ = 0": [0, 0, 0, 82, 105, 140, 156, 182, 199, 255, 290, 293, 342, 371, 374, 399, 403, 411, 444, 444, 499, 570, 614, 632], "ζ = 1/8*": [29, 30, 51, 85, 106, 146, 157, 184, 198, 255, 291, 293, 335, 364, 379, 397, 408, 411, 444, 445, 503, 570, 611, 634], "ζ = 1/4*": [51, 54, 95, 97, 107, 160, 166, 189, 193, 256, 288, 294, 318, 355, 375, 393, 411, 419, 446, 460, 510, 567, 605, 638], "ζ = 3/8*": [59, 73, 107, 108, 133, 165, 180, 186, 205, 264, 275, 295, 298, 349, 364, 390, 409, 431, 448, 486, 515, 558, 600, 640], "ζ = 1/2": [61, 80, 106, 114, 149, 169, 176, 181, 233, 250, 277, 282, 295, 349, 358, 389, 408, 436, 449, 500, 519, 550, 598, 640]}, "(0, ζ, 0)": {"ζ = 0": [0, 0, 0, 103, 109, 123, 158, 182, 199, 253, 278, 295, 343, 371, 381, 399, 403, 410, 444, 444, 500, 570, 617, 632], "ζ = 1/8*": [47, 55, 87, 106, 130, 131, 179, 181, 219, 250, 291, 293, 334, 365, 373, 407, 420, 437, 449, 453, 497, 564, 610, 630], "ζ = 1/4*": [79, 94, 114, 144, 148, 176, 181, 226, 242, 259, 278, 310, 325, 367, 370, 410, 442, 443, 474, 491, 503, 548, 582, 631], "ζ = 3/8*": [93, 113, 128, 155, 177, 195, 212, 237, 251, 273, 279, 291, 360, 369, 383, 424, 430, 457, 489, 496, 511, 532, 548, 629], "ζ = 1/2": [98, 117, 135, 153, 189, 218, 224, 226, 247, 254, 297, 298, 367, 390, 398, 400, 437, 481, 489, 491, 503, 509, 544, 627]}, "(0, 0, ζ)": {"ζ = 0": [0, 0, 0, 82, 105, 123, 156, 182, 199, 253, 280, 293, 335, 353, 371, 399, 400, 411, 444, 444, 498, 570, 617, 632], "ζ = 1/8*": [30, 30, 53, 85, 108, 126, 155, 185, 199, 252, 281, 294, 331, 348, 372, 397, 407, 412, 443, 445, 498, 571, 616, 633], "ζ = 1/4*": [50, 52, 95, 101, 115, 134, 154, 195, 198, 248, 283, 296, 319, 338, 375, 393, 415, 425, 441, 448, 501, 571, 611, 634], "ζ = 3/8*": [59, 64, 107, 120, 139, 144, 152, 198, 208, 240, 287, 299, 303, 328, 376, 391, 417, 439, 442, 450, 507, 567, 607, 636], "ζ = 1/2": [62, 67, 112, 123, 148, 152, 154, 198, 217, 234, 290, 294, 300, 324, 376, 390, 417, 437, 449, 451, 512, 564, 605, 636]}}, "density_of_states": {"bin_width_cm-1": 40, "percent_of_modes": [0, 2, 10, 8, 9, 6, 9, 7, 6, 8, 8, 9, 4, 6, 3, 5]}, "mean_frequency_cm-1": 325, "mean_frequency_by_element_cm-1": {"Ca": 243, "Hf": 134, "Sn": 168, "N": 453}, "debye_temperature_of_the_mean_frequency_K": 623, "widest_gap_cm-1": 0, "zero_point_energy_meV_per_atom": 60.4, "vibrational_free_energy_meV_per_atom": {"50 K": 60, "100 K": 59, "200 K": 50, "298 K": 33, "600 K": -57, "1000 K": -232}, "vibrational_entropy_J_per_K_mol_atoms": {"50 K": 1.1, "100 K": 4.7, "200 K": 13.0, "298 K": 20.2, "600 K": 35.6, "1000 K": 47.9}, "isochoric_heat_capacity_J_per_K_mol_atoms": {"50 K": 2.8, "100 K": 8.1, "200 K": 16.1, "298 K": 19.9, "600 K": 23.5, "1000 K": 24.4}, "isochoric_specific_heat_at_298_K_J_per_g_K": 0.368, "mean_on_site_force_constant_N_per_m": {"Ca": 150, "Hf": 243, "Sn": 239, "N": 177}, "rms_displacement_along_one_axis_at_298_K_Å": {"Ca": 0.067, "Hf": 0.062, "Sn": 0.06, "N": 0.066}, "rms_displacement_along_one_axis_at_0_K_Å": {"Ca": 0.044, "Hf": 0.029, "Sn": 0.032, "N": 0.054}, "rms_displacement_by_axis_at_298_K_Å": {"Ca": {"a": 0.067, "b": 0.066, "c": 0.068}, "Hf": {"a": 0.063, "b": 0.063, "c": 0.061}, "Sn": {"a": 0.063, "b": 0.054, "c": 0.067}, "N": {"a": 0.068, "b": 0.065, "c": 0.067}}}, "structure": {"cell": {"a": 5.728, "b": 3.281, "c": 5.915, "beta": 109.63}, "sites": [["Ca", "1a", 0, 0, 0], ["Ca", "1e", 0.5, 0.5, 0], ["Hf", "1f", 0, 0.5, 0.5], ["Sn", "1g", 0.5, 0, 0.5], ["N", "2m", 0.2302, 0, 0.719], ["N", "2n", 0.2607, 0.5, 0.2854]], "relaxed_in": "r²SCAN", "starting_structure": "a calculated one from the Alexandria database"}, "ground_state": {"method": "r²SCAN", "program": "dft", "energy_above_hull_meV_per_atom": 46, "magnetic_order": "none"}, "notes_on_the_results": {"notes": ["The optical frequencies at Γ are without the shift of the longitudinal modes, which takes none above the highest.", "The zone's boundary is listed only where a wave doubles the cell. The softest mode there has 96% of its kinetic energy on Hf, and moves the atoms mostly along b. Hf moves furthest.", "The spectrum has no gap wider than 6 cm⁻¹."]}, "run_times": {"this_property": ["r²SCAN single point, 25 runs (8 atoms, 256 k-points): 18 to 31 s each on 4 vCPUs (AMD EPYC), summing to 10 min.", "r²SCAN single point, 77 runs: from 9 s (16 atoms, 128 k-points) to 32 s (32 atoms, 64 k-points) on 16 vCPUs (AMD EPYC), summing to 24 min.", "r²SCAN DFPT permittivity and Born charges with their ground state (8 atoms, 140 k-points, 576-point k-mesh for the density and further k-points of its own for the field's response): 46 s on 16 vCPUs (AMD EPYC).", "phonopy, phonon spectrum and thermal properties from given force constants (8 atoms): 2 s on 4 vCPUs (AMD EPYC).", "phonopy, phonon density of states from given force constants (8 atoms): 2 s on 4 vCPUs (AMD EPYC).", "phonopy, phonon dispersion from given force constants (8 atoms): 2 s on 4 vCPUs (AMD EPYC).", "Together these used 7.2 vCPU-hours."]}}